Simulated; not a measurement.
{"formula": "NbPt14Zn", "space_group": "P4/mmm", "property": "plasma frequency and Fermi velocity", "method": {"name": "r²SCAN", "program": "The DFT code and BoltzTraP2 26.3.1", "known_error": "In our tests on 28 metals, its plasma frequencies missed the measured ones by 13% in the median and were mostly too high, most of all in the magnets Fe and FeSn, at 1.7 and 2.6 times the measured."}, "notes": ["BoltzTraP2 interpolated the bands from 3600 irreducible k-points. The sums over the Fermi surface are at 300 K, without spin–orbit coupling. The plasma frequency is Drude's, unscreened. All electrons are taken to have one mean free path λ, which isn't calculated. Correlations that make electrons heavier are left out."], "structure": {"cell": {"a": 5.55, "c": 7.928}, "sites": [["Nb", "1a", 0, 0, 0], ["Pt", "1b", 0, 0, 0.5], ["Pt", "1d", 0.5, 0.5, 0.5], ["Pt", "2e", 0, 0.5, 0.5], ["Pt", "2f", 0, 0.5, 0], ["Pt", "8r", 0.25, 0.25, 0.2434], ["Zn", "1c", 0.5, 0.5, 0]], "relaxed_in": "r²SCAN", "starting_structure": "a calculated one from the Alexandria database"}, "values": {"plasma_frequency_eV": 4.45, "rms_fermi_velocity_1e5_m_per_s": 3.24, "resistivity_times_mean_free_path_1e-16_ohm_m2": 9.37, "lowest_plasma_frequency_eV": 3.9, "highest_plasma_frequency_eV": 4.7, "resistivity_times_mean_free_path_along_best_axis_1e-16_ohm_m2": 8.9, "resistivity_times_mean_free_path_along_worst_axis_1e-16_ohm_m2": 10.5}, "ground_state": {"method": "r²SCAN", "program": "dft", "energy_above_hull_meV_per_atom": 41, "magnetic_order": "none"}, "notes_on_the_results": {"notes": ["The plasma frequency is 4.70 eV in the ab plane and 3.90 along c, with a root mean square of 4.45. On their own k-mesh, these sums have 1.10 states per eV and atom at the Fermi level.", "The resistivity times λ is 8.90 × 10⁻¹⁶ Ω m² in the ab plane and 10.5 along c, with a harmonic mean of 9.37."]}, "run_times": {"this_property": ["r²SCAN single point with band energies, 18 runs (16 atoms, 245 k-points): from 11 s (bands at 40 k-points) to 1.9 min (bands at 600 k-points) on 16 vCPUs (Intel Xeon), summing to 14 min.", "BoltzTraP2, band interpolation and Boltzmann transport, 5 runs (16 atoms, 15 bands): from 6 s (40 irreducible k-points) to 21 s (1,404 irreducible k-points) on 4 vCPUs (Intel Xeon), summing to 53 s.", "BoltzTraP2, band interpolation and Boltzmann transport (16 atoms, 15 bands, 3,600 irreducible k-points): 1.8 min on 32 vCPUs (AMD EPYC).", "Together these used 4.8 vCPU-hours."]}}